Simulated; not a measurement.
{"formula": "Sr2CeZnS5", "space_group": "Cmc2_1", "property": "Bader charges", "method": {"name": "r²SCAN, with Bader's analysis of the density", "program": "our DFT code", "known_error": "In our tests on over 100 crystals, our DFT code's and VASP's mean charges of an element differed by 0.01 e in the median, and by about 0.3 e at most, in perchlorates, where our DFT code's match a calculation with all the electrons."}, "notes": ["Sites are numbered by element in the order of the structure's list, and are given only where an element's atoms differ by 0.05 e or more.", "A Bader charge is not an oxidation state: in a salt it's usually smaller, and in an alloy it also counts how the atoms share the space.", "Our own script averages the atoms' charges, and gives any maximum of the density on a bond between two like atoms of a non-metal or metalloid to those atoms.", "The remaining notes are on the crystal's structure and ground state.", "r²SCAN leaves the 4f electron of trivalent Ce at the Fermi level, which can make an insulator a metal. A partly filled 4f shell has several states in r²SCAN, and a calculation can end in one that is up to 0.1 eV per atom above the lowest."], "caution": "The crystal's structure or ground state is in some doubt; see the notes after the results.", "values": {"mean_charges_e": {"Sr": 1.56, "Ce": 1.94, "Zn": 0.9, "S": -1.19}, "charges_of_unlike_sites_e": {"S1": -1.04, "S2": -1.2, "S3": -1.17, "S4": -1.29, "S5": -1.27}, "mean_basin_volumes_Å3": {"Sr": 19.0, "Ce": 18.1, "Zn": 13.0, "S": 29.8}}, "structure": {"cell": {"a": 4.054, "b": 17.418, "c": 12.36}, "sites": [["Sr", "4a", 0, 0.1069, 0], ["Sr", "4a", 0, 0.1206, 0.3612], ["Ce", "4a", 0, 0.2055, 0.6632], ["Zn", "4a", 0, 0.4462, 0.2451], ["S", "4a", 0, 0.049, 0.6463], ["S", "4a", 0, 0.2909, 0.015], ["S", "4a", 0, 0.3101, 0.3126], ["S", "4a", 0, 0.3574, 0.6769], ["S", "4a", 0, 0.4982, 0.9099]], "relaxed_in": "r²SCAN", "starting_structure": "a calculated one from the Alexandria database"}, "ground_state": {"method": "r²SCAN", "program": "our DFT code", "energy_above_hull_meV_per_atom": 35, "magnetic_order": "none"}, "notes_on_the_results": {"notes": ["The remaining notes are on the crystal's structure and ground state.", "At its size, the gap in r²SCAN is typically 20 to 40% too narrow, by our tests, and can be under half the real one.", "Its Ce comes out tetravalent, with no moment, which is doubtful in a compound without N, O, F or Cl: in our tests Ce was trivalent in all 30 such compounds that had a gap and a measured structure, though most of their formulas ask for that. So the real crystal, if it exists, may have moments on Ce, and then a narrower gap or none, whatever the method's usual error."]}, "run_times": {"this_property": ["Our DFT code, r²SCAN single point with Bader charges (18 atoms, 120 k-points): 2.4 min on 4 vCPUs (Intel Xeon)."]}}